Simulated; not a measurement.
{"formula": "CeRhAs", "space_group": "Pnma", "property": "relaxed structure and ground state", "method": {"name": "vdW-DF3-opt2", "program": "VASP 6.6.1", "in_general": "The crystal is relaxed with density functional theory in VASP, a plane-wave PAW code, using vdW-DF3-opt2, a nonlocal van der Waals functional, with spin. DFT starts from a learned potential's guess (PET-MAD or PET-OMat) where that lies near the starting structure, and from the starting structure too where the guess goes far. A few collinear magnetic orders are tried wherever a moment survives, and the relaxation keeps the starting symmetry unless such an order lowers it. All this is at 0 K, for perfectly ordered crystals, without zero-point energy, spin–orbit coupling or a Hubbard U. VASP gives the energies, forces and stresses, and our own optimiser moves the atoms and the cell, with the stress corrected for the finite cutoff."}, "notes": ["Ce's 4f electrons are in the valence. Functionals often place such levels poorly, and we haven't tested vdW-DF3-opt2 on them."], "structure": {"cell": {"a": 7.454, "b": 4.363, "c": 7.294}, "sites": [["Ce", "4c", -0.0092, 0.25, 0.2259], ["Rh", "4c", 0.2465, 0.25, 0.5711], ["As", "4c", 0.2856, 0.25, 0.9107]], "relaxed_in": "vdW-DF3-opt2", "starting_structure": "a measured one from the Crystallography Open Database", "before_relaxation": {"space_group": "Pnma", "cell": {"a": 7.535, "b": 4.308, "c": 7.365}, "sites": [["Ce", "4c", 0.0018, 0.25, 0.2278], ["Rh", "4c", 0.2212, 0.25, 0.5758], ["As", "4c", 0.2639, 0.25, 0.9125]]}}, "values": {"volume_Å3_per_atom": 19.77, "density_g_per_cm3": 8.9, "formation_energy_eV_per_atom": -1.119, "band_gap_eV": 0.0, "magnetic_order": "none"}, "measured": ["Measured at an unlisted temperature: a = 7.535 Å, b = 4.308 Å and c = 7.365 Å (Journal of Alloys and Compounds 313, 5, 2000; COD 1521878). The relaxed volume is 0.8% smaller. In the measured cell, the relaxed fractional coordinates put every atom within 0.20 Å of its measured place. One As atom's nearest Ce in the measured crystal lies at 3.05 Å, and in the relaxed one those two lie 3.18 Å apart. Either the calculation or the measurement may be at fault, since published coordinates are often much less sure than the cell."], "notes_on_the_results": {"notes": ["Relaxed CeRhAs: space group Pnma, 12 atoms in the primitive cell, 19.77 Å³ per atom, 8.90 g/cm³", "Neighbours: Ce has 6 Rh at 2.83 to 3.17 Å, 6 As (3 at 3.06, 2 at 3.16 and 1 at 3.18 Å) and 2 Ce at 3.74 Å. Rh has 4 As (3 at 2.49 and 1 at 3.44 Å) and 6 Ce at 2.83 to 3.17 Å [1 more As at 4.02 Å]. As has 4 Rh (3 at 2.49 and 1 at 3.44 Å) and 6 Ce (3 at 3.06, 2 at 3.16 and 1 at 3.18 Å).", "DFT ends in this structure both from the starting structure and from a learned potential's guess.", "Formation energy: −1.119 eV per atom, from fcc Ce (space group Fm-3m), fcc Rh (space group Fm-3m) and grey As (space group R-3m).", "Magnetism: no moments. No lower state came from starting with parallel spins.", "Band gap (vdW-DF3-opt2): none, or under 0.05 eV, as the valence and conduction bands touch or nearly do. The density of states at the Fermi level, averaged over about 0.1 eV, is 0.25 per eV per atom."]}, "run_times": {"this_calculation": ["VASP, vdW-DF3-opt2 single point, 5 runs (12 atoms): from 4.5 min (90 k-points, light settings) to 13 min (24 k-points, spin-polarised, light settings) on 16 vCPUs, summing to 39 min.", "The learned potential PET-OMat, finite-difference Hessian to precondition DFT's relaxation, 2 runs (12 atoms): 15 s each on 4 vCPUs (AMD EPYC).", "VASP, vdW-DF3-opt2 relaxation, 2 runs (12 atoms, 7 steps): 12 min (45 k-points) and 24 min (90 k-points) on 16 vCPUs.", "VASP, vdW-DF3-opt2 single point with band energies (12 atoms, 180 k-points, bands at 431 k-points): 19 min on 16 vCPUs (AMD EPYC).", "Together these used 25 vCPU-hours."]}}